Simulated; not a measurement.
{"formula": "NbRh2Au", "space_group": "P4/mmm", "property": "Bader charges", "method": {"name": "r²SCAN, with Bader's analysis of the density", "program": "our DFT code", "known_error": "In our tests on over 100 crystals, our DFT code's and VASP's mean charges of an element differed by 0.01 e in the median, and by about 0.3 e at most, in perchlorates, where our DFT code's match a calculation with all the electrons."}, "notes": ["A Bader charge is not an oxidation state: in a salt it's usually smaller, and in an alloy it also counts how the atoms share the space.", "Our own script averages the atoms' charges, and gives any maximum of the density on a bond between two like atoms of a non-metal or metalloid to those atoms.", "Electrons between the atoms, as in an electride, count as an atom's unless the density has a maximum there.", "The values leave out spin–orbit coupling."], "structure": {"cell": {"a": 4.051, "c": 3.734}, "sites": [["Nb", "1a", 0, 0, 0], ["Rh", "2e", 0, 0.5, 0.5], ["Au", "1c", 0.5, 0.5, 0]], "relaxed_in": "r²SCAN", "starting_structure": "a calculated one from the Alexandria database"}, "values": {"mean_charges_e": {"Nb": 1.53, "Rh": -0.43, "Au": -0.67}, "mean_basin_volumes_Å3": {"Nb": 12.4, "Rh": 15.7, "Au": 17.5}}, "ground_state": {"method": "r²SCAN", "program": "our DFT code", "energy_above_hull_meV_per_atom": 48, "magnetic_order": "none"}, "run_times": {"this_property": ["Our DFT code, r²SCAN single point with Bader charges (4 atoms, 3,328 k-points): 13 s on 4 vCPUs (Intel Xeon)."]}}